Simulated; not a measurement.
{"formula": "NaGa(SeO3)2", "space_group": "Pnma", "property": "band gap under pressure", "method": {"name": "r²SCAN, from cells of slightly less and more volume with the shape and atoms relaxed, at 0 K", "program": "dft", "known_error": "In our tests of r²SCAN on nine mostly stiff crystals without moments, the gap's dE/d ln V was on average 1.0 eV from the measured one and its dE/dP 7 meV per GPa, though a soft crystal's error per GPa can be many times that."}, "notes": ["The remaining notes are on the crystal's structure and ground state.", "The gap in r²SCAN is typically 20 to 30% too narrow, by our tests."], "caution": "Some of these results are doubtful; see the notes after them.", "values": {"gap_slope_with_pressure_meV_per_GPa": 36.8, "gap_slope_with_log_volume_eV": -2.12, "least_direct_gap_slope_with_log_volume_eV": -2.1, "hydrostatic_bulk_modulus_GPa": 57.5}, "structure": {"cell": {"a": 12.47, "b": 5.321, "c": 7.828}, "sites": [["Na", "4c", 0.1119, 0.25, 0.013], ["Ga", "4c", 0.3985, 0.25, 0.2004], ["Se", "4c", 0.2065, 0.25, 0.4892], ["Se", "4c", 0.4332, 0.25, 0.7899], ["O", "4c", 0.339, 0.25, 0.4338], ["O", "4c", 0.4813, 0.25, 0.992], ["O", "8d", 0.002, 0.0062, 0.8001], ["O", "8d", 0.2115, -0.0002, 0.6259]], "relaxed_in": "r²SCAN", "starting_structure": "a measured one from the Crystallography Open Database"}, "ground_state": {"method": "r²SCAN", "program": "dft", "energy_above_hull_meV_per_atom": 0, "band_gap_eV": 4.08, "magnetic_order": "none"}, "notes_on_the_results": {"notes": ["With 2% less and more volume (steps of 0.02 in ln V), and the shape and atoms relaxed, the pressure changes by +1.20 and −1.10 GPa, which is a bulk modulus of 57.5 GPa. Each 1% of volume changes a by 0.46%, b by 0.13% and c by 0.41%.", "The r²SCAN gap changes by +41 meV when squeezed and by −44 meV when stretched, so dE/d ln V is −2.12 eV and dE/dP is 36.8 meV per GPa.", "The gap stays direct, so the least direct gap has nearly the same slope.", "Its elastic constants didn't settle whether the structure is mechanically stable, and these results are for it with its symmetry kept."]}, "run_times": {"this_property": ["r²SCAN relaxation in a fixed cell, 6 runs (40 atoms, 105 k-points): from 26 s (2 steps) to 68 s (6 steps) on 16 vCPUs, summing to 4.7 min.", "r²SCAN single point with band energies, 3 runs (40 atoms, 24 k-points): from 16 s (bands at 27 k-points) to 16 s (bands at 28 k-points) on 16 vCPUs (AMD EPYC), summing to 48 s.", "Together these used 87 vCPU-minutes."]}}